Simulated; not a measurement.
{"formula": "Sr2AgAu3", "space_group": "Cm", "property": "relaxed structure and formation energy", "method": {"name": "r²SCAN", "program": "dft", "known_error": "On alloys and other crystals with few anions or none in our tests, it missed measured formation enthalpies by 0.05 eV per atom and volumes by 1.5% on average. Its competing phases and elements may have used any of our builds. Put on one zero, their energies agreed within 0.13 meV per atom in nine of ten, but about one magnetic run in fifty ended in another state."}, "notes": ["A learned potential took the relaxation's first steps, and DFT finished it. No distortion of lower symmetry was looked for, except any that an order of spins or orbitals brings, so the crystal may be unstable against one.", "The values with spin–orbit coupling rest on a further run, with no atom moved. All the others leave it out.", "The hull is built from a list of measured and predicted phases of these elements, in the same method. Most of those were relaxed by a learned potential and then loosely by DFT, which in a few left the potential's cell as it was.", "In our tests the cohesive energies of 22 transition metals missed by 0.4 eV per atom on average, and a compound carries its elements' errors in proportion.", "The states at the Fermi level are averaged over about 0.1 eV.", "A label such as Sr1 counts that element's sites, in the structure's order.", "The formation energy is relative to fcc Sr (ferromagnetic in r²SCAN, unlike the real metal; the moments lower that metal by about 8 meV per Sr atom), fcc Ag and fcc Au."], "values": {"formation_energy_eV_per_atom": -0.686, "energy_above_hull_meV_per_atom": 0, "cohesive_energy_eV_per_atom": 3.47, "band_gap_eV": 0.0, "states_at_fermi_level_per_eV_per_atom": 0.28, "unenhanced_sommerfeld_coefficient_mJ_per_K2_per_mol_of_atoms": 0.67, "density_g_per_cm3": 9.75, "volume_Å3_per_atom": 24.82, "magnetic_order": "none", "formation_energy_with_spin_orbit_eV_per_atom": -0.678, "band_gap_with_spin_orbit_eV": 0.0, "states_at_fermi_level_with_spin_orbit_per_eV_per_atom": 0.3, "dimensions_of_bonding": 3, "is_polar": true, "nearest_neighbours_Å": {"Ag–Au": 2.76, "Au–Au": 2.8, "Sr–Ag": 3.27, "Sr–Au": 3.27}, "neighbours": {"Sr1": "9 Au at 3.27 to 3.49 Å, 3 Ag (1 at 3.39 and 2 at 3.50 Å) and 2 Sr at 3.82 and 3.87 Å", "Sr2": "3 Ag (2 at 3.27 and 1 at 3.39 Å), 9 Au at 3.30 to 3.51 Å and 2 Sr at 3.82 and 3.87 Å", "Ag": "4 Au (2 at 2.76, 1 at 2.77 and 1 at 3.01 Å) and 6 Sr (2 at 3.27, 2 at 3.39 and 2 at 3.50 Å)", "Au1": "3 Au at 2.80 Å, 1 Ag at 3.01 Å and 6 Sr (3 at 3.30, 2 at 3.42 and 1 at 3.49 Å)", "Au2": "1 Ag at 2.77 Å, 3 Au (2 at 2.80 and 1 at 3.15 Å) and 6 Sr at 3.29 to 3.51 Å", "Au3": "2 Ag at 2.76 Å, 2 Au at 2.80 and 3.15 Å and 6 Sr at 3.27 to 3.49 Å"}, "lowest_mixture_of_other_formulas": [{"formula": "Sr4Ag3Au5", "space_group": "Pm", "share_of_atoms": 0.667, "formation_energy_eV_per_atom": -0.631, "structure_is_by_analogy": true}, {"formula": "SrAu2", "space_group": "Imma", "share_of_atoms": 0.333, "formation_energy_eV_per_atom": -0.793, "structure_is_from": "the Materials Project"}], "energy_above_that_mixture_meV_per_atom": -2}, "structure": {"cell": {"a": 11.151, "b": 4.762, "c": 7.575, "beta": 132.24}, "sites": [["Sr", "2a", 0, 0, 0], ["Sr", "2a", 0.0789, 0, 0.5811], ["Ag", "2a", 0.374, 0, 0.1838], ["Au", "2a", 0.3752, 0, 0.5826], ["Au", "2a", 0.6966, 0, 0.4047], ["Au", "2a", 0.7052, 0, 0.9969]], "relaxed_in": "r²SCAN", "before_relaxation": {"source": "a guess, made by putting other elements into another crystal's structure, and relaxing or resizing it with learned potentials", "space_group": "Cm", "cell": {"a": 11.165, "b": 4.773, "c": 7.582, "beta": 132.41}, "sites": [["Sr", "2a", 0, 0, 0], ["Sr", "2a", 0.0747, 0, 0.5764], ["Ag", "2a", 0.3721, 0, 0.1755], ["Au", "2a", 0.3738, 0, 0.5819], ["Au", "2a", 0.6972, 0, 0.4055], ["Au", "2a", 0.7051, 0, 0.9978]]}}, "notes_on_the_results": {"notes": ["Learned potentials relaxed some other structures of this formula and put them higher, and DFT didn't calculate them, so one may still be lower. The nearest is in space group Fmmm, and is estimated to lie about 5 meV per atom higher.", "The relaxed crystal is itself among the listed phases, one built by analogy with a form of Sr₂AgAl₃.", "No lower state came from starting with parallel spins.", "Its electrons could fill whole bands, but these overlap the next by at least 1.67 eV."]}, "run_times": {"relaxation_and_ground_state": ["The learned potential PET-MAD, first guess at the structure, which DFT may not use (6 atoms): 11 s on 4 vCPUs (AMD EPYC).", "r²SCAN single point, 5 runs (6 atoms): from 13 s (240 k-points, light settings) to 35 s (576 k-points) on 4 vCPUs (AMD EPYC), summing to 1.8 min.", "r²SCAN relaxation (6 atoms, 288 k-points, 4 steps): 13 s on 16 vCPUs (AMD EPYC).", "r²SCAN single point with band energies (6 atoms, 320 k-points, bands at 404 k-points): 18 s on 16 vCPUs (AMD EPYC).", "r²SCAN single point with density of states (6 atoms, 144 k-points, 1,152-point k-mesh for the density of states): 18 s on 16 vCPUs (AMD EPYC).", "r²SCAN+SOC single point with density of states (6 atoms, 144 k-points, 1,152-point k-mesh for the density of states): 51 s on 16 vCPUs (AMD EPYC).", "Together these used 35 vCPU-minutes."]}}